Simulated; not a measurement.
{"formula": "BaLa2PdO5", "space_group": "P4/mbm", "property": "Seebeck coefficient against doping and temperature", "of": {"carriers": "holes"}, "method": {"name": "Boltzmann equation at a constant relaxation time, on HSE06's bands with spin–orbit coupling", "program": "The DFT code and BoltzTraP2 26.3.1", "known_error": "In our only tests with gaps over 1 eV in r²SCAN, on three oxides and TiCoSb, whose gaps reach 2.2 eV, it fell short of all 14 measured coefficients, typically by a third. Our tests had bands that were fitted to HSE06's levels at fewer k-points."}, "notes": ["Each mass is that of one parabolic band with as many holes and the same conductivity or Seebeck coefficient.", "The values without an axis are for grains of all orientations side by side.", "While one sign of carrier conducts, the coefficient depends on how the relaxation time changes with energy, and not on its length. The second set of values has scattering in proportion to the density of states, which in doped crystals missed measurements by more, nearly always falling short, and sometimes had the wrong sign.", "Doping only moves the Fermi level in the static crystal's bands, which is crude at 10²¹ per cm³. Phonon drag and polarons are left out, and whether the crystal can be so doped or so heated isn't calculated.", "The remaining notes are on the crystal's structure and ground state.", "In our tests on compounds of Rh, Ir, Pd, Pt or Au with oxygen or a halogen, the gap in r²SCAN was typically 30 to 50% narrower than HSE06's, which may itself be too wide."], "caution": "Some of these results are doubtful; see the notes after them.", "structure": {"cell": {"a": 6.886, "c": 5.939}, "sites": [["Ba", "2a", 0, 0, 0], ["La", "4h", 0.1747, 0.6747, 0.5], ["Pd", "2d", 0, 0.5, 0], ["O", "2b", 0, 0, 0.5], ["O", "8k", 0.3581, 0.8581, 0.2448]], "relaxed_in": "r²SCAN", "starting_structure": "a calculated one from the Open Quantum Materials Database"}, "values": {"net_doping_per_cm3": [1e+18, 1e+19, 1e+20, 1e+21], "seebeck_coefficient_microvolt_per_K": {"300 K": [818, 620, 422, 225], "600 K": [866, 668, 469, 270], "900 K": [887, 689, 490, 291]}, "seebeck_coefficient_with_scattering_by_density_of_states_microvolt_per_K": {"300 K": [775, 577, 381, 202], "600 K": [861, 663, 465, 269], "900 K": [889, 691, 492, 294]}, "seebeck_coefficient_by_axis_microvolt_per_K": {"a": {"300 K": [809, 611, 413, 218], "600 K": [868, 669, 471, 273], "900 K": [892, 694, 496, 297]}, "c": {"300 K": [827, 628, 430, 231], "600 K": [865, 666, 468, 268], "900 K": [882, 684, 485, 285]}}, "conductivity_over_relaxation_time_1e18_per_ohm_m_s": {"300 K": [0.0049, 0.049, 0.49, 4.8], "600 K": [0.004, 0.04, 0.4, 3.9], "900 K": [0.0034, 0.034, 0.34, 3.3]}, "conductivity_over_relaxation_time_by_axis_1e18_per_ohm_m_s": {"a": {"300 K": [0.0035, 0.035, 0.35, 3.4], "600 K": [0.0028, 0.028, 0.28, 2.7], "900 K": [0.0024, 0.024, 0.24, 2.3]}, "c": {"300 K": [0.0077, 0.077, 0.77, 7.7], "600 K": [0.0065, 0.065, 0.65, 6.3], "900 K": [0.0054, 0.053, 0.53, 5.2]}}, "fermi_level_below_the_valence_band_top_eV": {"300 K": [-0.18, -0.12, -0.06, 0.01], "600 K": [-0.41, -0.29, -0.17, -0.05], "900 K": [-0.66, -0.48, -0.3, -0.12]}, "conductivity_mass_in_electron_masses": {"300 K": [5.7, 5.7, 5.7, 5.9], "600 K": [7.0, 7.0, 7.0, 7.2], "900 K": [8.3, 8.3, 8.4, 8.5]}, "seebeck_mass_in_electron_masses": {"300 K": [12, 12, 12, 12], "600 K": [9.0, 9.0, 8.9, 8.6], "900 K": [7.0, 7.0, 7.0, 6.8]}, "highest_power_factor_over_relaxation_time_1e10_W_per_m_K2_s": {"300 K": 24, "600 K": 29, "900 K": 28}, "doping_at_that_power_factor_per_cm3": {"300 K": 1e+21, "600 K": 1e+21, "900 K": 1e+21}, "seebeck_coefficient_at_that_power_factor_microvolt_per_K": {"300 K": 225, "600 K": 270, "900 K": 291}, "gap_of_these_bands_eV": 4.26}, "ground_state": {"method": "r²SCAN", "program": "dft", "energy_above_hull_meV_per_atom": 0, "magnetic_order": "none"}, "notes_on_the_results": {"notes": ["The holes are so heavy that they may hop rather than move in bands, which the calculation assumes.", "HSE06's levels were calculated at every k-point. A rough fit to them, from r²SCAN's bands, served only to choose the first of those k-points.", "The bands have a gap of 4.26 eV, against a gap of 2.77 eV in r²SCAN with spin–orbit coupling. HSE06 places f bands only roughly, so these results would be unreliable if the narrow f bands of La lay near a band edge, which this calculation doesn't tell.", "Within 0.3 eV of their top, the valence bands have maxima at Z (one valley, shared by 2 bands), at A (one valley, 0.03 eV lower), at M (one valley, shared by 2 bands, 0.04 eV lower), at Z (one valley, 0.05 eV lower) and further off at other points. Valleys with a barrier of under 15 meV between them count as one. Where two bands cross, the interpolation can make the crossing look like a valley.", "The sums count the calculated bands' states within 1.2 eV of the band edges, with BoltzTraP2's limit on the Fermi function's argument (fd._FD_XMAX) set to 60. For the second set, our script finds the mean squared velocity at each energy in bins of 0.005 meV, on up to eight randomly shifted k-meshes.", "BoltzTraP2 interpolated the bands from 105 k-points that symmetry leaves distinct, and misses further points near the edges by about 1 meV. As a check, the sums were repeated with those further points in the interpolation, with other random shifts. That changes the given tables of Seebeck coefficients and conductivities by 3% or less, with a coefficient's size taken as at least 86 μV/K and at most 500.", "The highest power factor is sought among the dopings of 10¹⁷ to 10²¹ per cm³ that give the coefficient the carriers' own sign, and leave the Fermi level within 0.5 eV of the gap. At 300, 600 and 900 K it is still rising at one of those limits."]}, "run_times": {"this_property": ["r²SCAN+SOC single point with band energies, 5 runs (18 atoms, 36 k-points): from 16 s (bands at 6 k-points) to 64 s (bands at 76 k-points) on 16 vCPUs (AMD EPYC), summing to 2.4 min.", "Gaussian-process model of a hybrid's correction to the bands, 4 runs: 1 to 2 s each on 4 vCPUs (AMD EPYC), summing to 7 s.", "HSE06+SOC single point with band energies, 12 runs (18 atoms, 3×3×3 k-mesh, light settings): from 88 s (bands at 6 k-points) to 10 min (bands at 36 k-points) on 32 vCPUs, summing to 48 min.", "BoltzTraP2, band interpolation and Boltzmann transport, 2 runs (18 atoms, 18 bands): 25 s (105 irreducible k-points) and 27 s (141 irreducible k-points) on 4 vCPUs (AMD EPYC).", "BoltzTraP2, band interpolation and search for valleys (18 atoms, 18 bands, 105 irreducible k-points): 3 s on 4 vCPUs (AMD EPYC).", "Together these used 26 vCPU-hours."]}}